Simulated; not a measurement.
{"formula": "Sn2TeS", "space_group": "R-3m", "property": "Bader charges", "method": {"name": "r²SCAN+rVV10, with Bader's analysis of the density", "program": "our DFT code", "known_error": "In our tests on over 100 crystals, our DFT code's and VASP's mean charges of an element differed by 0.01 e in the median, and by about 0.3 e at most, in perchlorates, where our DFT code's match a calculation with all the electrons."}, "notes": ["A Bader charge is not an oxidation state: in a salt it's usually smaller, and in an alloy it also counts how the atoms share the space.", "Our own script averages the atoms' charges, and gives any maximum of the density on a bond between two like atoms of a non-metal or metalloid to those atoms.", "Electrons between the atoms, as in an electride, count as an atom's unless the density has a maximum there.", "The values leave out spin–orbit coupling.", "The remaining notes are on the crystal's structure and ground state.", "The ground state's two gaps alone don't show whether spin–orbit coupling has inverted the bands."], "caution": "The crystal's structure or ground state is in some doubt; see the notes after the results.", "structure": {"cell": {"a": 4.293, "c": 20.827}, "sites": [["Sn", "6c", 0, 0, 0.2411], ["Te", "3a", 0, 0, 0], ["S", "3b", 0, 0, 0.5]], "relaxed_in": "r²SCAN+rVV10", "starting_structure": "a calculated one from the Alexandria database"}, "values": {"mean_charges_e": {"Sn": 0.87, "Te": -0.72, "S": -1.03}, "mean_basin_volumes_Å3": {"Sn": 23.8, "Te": 36.5, "S": 26.8}}, "ground_state": {"method": "r²SCAN+rVV10", "program": "our DFT code", "energy_above_hull_meV_per_atom": 70, "magnetic_order": "none"}, "notes_on_the_results": {"notes": ["The remaining notes are on the crystal's structure and ground state.", "The ground state's bands, in r²SCAN+rVV10, touch or overlap only slightly, and that functional can close a real gap."]}, "run_times": {"this_property": ["Our DFT code, r²SCAN+rVV10 single point with Bader charges (4 atoms, 392 k-points): 9 s on 4 vCPUs (AMD EPYC)."]}}